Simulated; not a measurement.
{"formula": "CdBeS2", "space_group": "Pna2_1", "property": "lattice thermal conductivity", "of": {"temperature_K": 600}, "method": {"name": "the phonons' Boltzmann equation with three-phonon, four-phonon and isotope scattering, and wave-like tunnelling between branches, on forces from r²SCAN", "program": "The DFT code, phono3py 4.13 and FourPhonon 1.3, with our own scripts for the force constants", "known_error": "In our test of r²SCAN near 300 K on 44 crystals that are bonded in three dimensions, it lay typically 13% above single crystals' measured values and 50% above polycrystals', and one in ten was off by a factor of 2."}, "notes": ["Cd and Be are ordered here on sites with like surroundings, over which a real sample may mix them at random. The conductivity is the ordered model's. Scattering by disorder is left out, so the disordered alloy's may be several times lower, above all where it mixes unlike masses.", "The conductivity is a mean over directions, for the perfect lattice as it is at 0 K, whether or not that survives to this temperature.", "The force constants were fitted to the forces in 86 randomly displaced supercells, with Born charges found by perturbation theory with r²SCAN.", "The strongest bonds set the cubic forces' share, which says little of a loosely held atom.", "The carriers' medians are weighted by the heat that each mode carries, and that of the free path needn't be the product of the other two. These medians follow whichever modes still carry the heat, so more scattering can raise them.", "Branches are counted from the lowest at each wavevector.", "The phonons' mesh has 441 wavevectors, and a listed mode's share of the heat is that of all its equivalent wavevectors together. The modes nearest Γ also stand for the longer waves that the mesh misses, so their shares, and those of the lowest frequencies, depend on the mesh.", "Tunnelling between branches is in the conductivity, and is left out of the shares of the heat and of the medians.", "An element's sites are numbered in the order in which the structure lists them.", "Wavevectors q are in the reciprocal axes of the conventional cell.", "The remaining notes are on the crystal's structure and ground state.", "The gap in r²SCAN is typically 20 to 30% too narrow, by our tests."], "values": {"conductivity_W_per_m_K": 3.3, "conductivity_by_axis_W_per_m_K": {"a": 3.0, "b": 3.6, "c": 3.3}, "isotopically_pure_conductivity_W_per_m_K": 3.3, "conductivity_in_100_nm_grains_W_per_m_K": 1.9, "conductivity_by_axis_within_one_100_nm_grain_W_per_m_K": {"a": 1.7, "b": 1.9, "c": 1.9}, "frequency_below_which_heat_is_carried_in_100_nm_grains_cm-1": {"50%": 48, "90%": 210}, "percent_of_heat_by_the_lowest_three_branches_in_100_nm_grains": 72, "lattice_thermal_diffusivity_mm2_per_s": 1.6, "isochoric_heat_capacity_MJ_per_m3_K": 2.07, "heat_carriers": {"median_free_path_nm": 94, "median_speed_km_per_s": 2.6, "median_lifetime_ps": 26, "percent_of_heat_capacity_that_carries_half_the_heat": 0.27}, "frequency_below_which_heat_is_carried_cm-1": {"50%": 38, "90%": 84}, "percent_of_heat_by_frequency_cm-1": {"0 to 25": 19, "25 to 50": 52, "50 to 75": 17, "75 to 100": 3, "100 to 125": 0, "125 to 150": 0, "150 to 175": 0, "175 to 200": 1, "200 to 225": 2, "over 225": 4}, "percent_of_heat_by_branch": {"1": 32, "2": 27, "3": 25, "4": 1, "5": 2, "6": 1, "7 to 48": 11}, "modes_that_carry_the_most_heat": [{"branch": 3, "at": "q = (0, 1/7, 0)", "equivalent_wavevectors": 2, "frequency_cm-1": 34, "speed_km_per_s": 5.3, "lifetime_ps": 54, "percent_of_heat": 5.1}, {"branch": 3, "at": "q = (0, 1/7, 1/9)", "equivalent_wavevectors": 4, "frequency_cm-1": 46, "speed_km_per_s": 4.9, "lifetime_ps": 30, "percent_of_heat": 4.2}, {"branch": 3, "at": "q = (1/7, 0, 1/9)", "equivalent_wavevectors": 4, "frequency_cm-1": 47, "speed_km_per_s": 4.3, "lifetime_ps": 26, "percent_of_heat": 3.2}, {"branch": 1, "at": "q = (0, 1/7, 0)", "equivalent_wavevectors": 2, "frequency_cm-1": 18, "speed_km_per_s": 2.8, "lifetime_ps": 110, "percent_of_heat": 3.0}, {"branch": 1, "at": "q = (1/7, 0, 0)", "equivalent_wavevectors": 2, "frequency_cm-1": 19, "speed_km_per_s": 2.6, "lifetime_ps": 110, "percent_of_heat": 3.0}, {"branch": 2, "at": "q = (0, 0, 1/9)", "equivalent_wavevectors": 2, "frequency_cm-1": 16, "speed_km_per_s": 2.6, "lifetime_ps": 130, "percent_of_heat": 3.0}, {"branch": 3, "at": "q = (1/7, 1/7, 0)", "equivalent_wavevectors": 4, "frequency_cm-1": 50, "speed_km_per_s": 4.3, "lifetime_ps": 23, "percent_of_heat": 2.9}, {"branch": 3, "at": "q = (1/7, 0, 0)", "equivalent_wavevectors": 2, "frequency_cm-1": 38, "speed_km_per_s": 4.7, "lifetime_ps": 30, "percent_of_heat": 2.8}], "heat_capacity_weighted_anharmonic_linewidth_percent_of_frequency": 2.8, "cubic_forces_at_classical_thermal_displacements_percent_of_harmonic": 27, "four_phonon_percent_of_heat_carrying_phonons_scattering": 15, "tunnelling_percent_of_conductivity": 7}, "structure": {"cell": {"a": 6.443, "b": 7.657, "c": 6.196}, "sites": [["Cd", "4a", 0.0892, 0.1223, 0], ["Be", "4a", 0.0707, 0.6257, 0.0008], ["S", "4a", 0.0502, 0.596, 0.6592], ["S", "4a", 0.1111, 0.1543, 0.5927]], "relaxed_in": "r²SCAN", "starting_structure": "a calculated one from the Alexandria database"}, "ground_state": {"method": "r²SCAN", "program": "dft", "energy_above_hull_meV_per_atom": 31, "magnetic_order": "none"}, "notes_on_the_results": {"notes": ["The conductivity would be 18% higher without four-phonon scattering, and unchanged in the relaxation-time approximation.", "Our own correction for the longest sound waves, which phono3py's mesh samples poorly, gives 19% of the conductivity.", "The grains' walls are taken to scatter every phonon. The conductivity in grains includes 0.23 W/(m K) of tunnelling, which was calculated again with the walls' scattering added to the modes' widths. The values by axis within one grain include tunnelling.", "Tunnelling isn't calculated again for the mean values without four-phonon scattering and with one isotope of each element, but is held at 0.23 W/(m K).", "By the fitted force constants, the lowest optical mode at Γ is 60 cm⁻¹, moving the atoms mostly along a, with 86% of its kinetic energy on Cd and 14% on S (12% on S1); and the lowest mode of the waves that double the cell, at q = (1/2, 0, 0), is 51 cm⁻¹, moving the atoms mostly along b, with 78% of its kinetic energy on Cd and 21% on S (11% on S2). A mode can be low because its atoms are heavy, so these shares needn't show which atom is held most loosely.", "A separate calculation of its harmonic spectrum, by frozen waves, found no imaginary mode at its own wavevectors."]}, "run_times": {"this_property": ["Drawing of randomly displaced supercells: 2 s on 4 vCPUs (Intel Xeon).", "r²SCAN single point, 90 runs: from 8 s (48 atoms, 2×2×2 k-mesh) to 38 s (80 atoms, 12 k-points) on 16 vCPUs, summing to 24 min.", "r²SCAN DFPT permittivity and Born charges with their ground state (16 atoms, 36 k-points, further k-points of its own for the field's response): 21 s on 16 vCPUs (AMD EPYC).", "phono3py and FourPhonon, phonon Boltzmann transport with three-phonon scattering and randomly sampled four-phonon processes, after a fit of force constants to given forces (16 atoms, 441 three-phonon q-points): 2.9 min on 16 vCPUs (AMD EPYC).", "Together these used 7.3 vCPU-hours."]}}